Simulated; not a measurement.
{"formula": "NpOBr2", "space_group": "Cm", "property": "electric field gradients and quadrupole couplings", "method": {"name": "r²SCAN+rVV10", "program": "dft", "known_error": "In our tests on 74 crystals, none a known magnet or with a U, 83 quadrupole couplings lay typically 10% from the measured ones, but small ones can be far off, and in four salts with nearly degenerate d orbitals Fe's Mössbauer splittings were mostly 1.6 to 3 times too large."}, "notes": ["The gradients are for atoms at rest. Vzz is the tensor's principal value of largest size. A coupling is the size of eQVzz/h, for the isotope's tabulated quadrupole moment Q (Stone, IAEA, INDC(NDS)-0833, 2021). A site's number counts its element's sites in the structure's order.", "Spin–orbit coupling is left out, which can move the gradients at and beside Np. In our tests it moved some heavy elements' by next to nothing, and Bi's in Bi₂Se₃ by over half.", "The gradients are those of the magnetic state, whose order, uneven filling of the orbitals or slight distortion can give a site a gradient or an asymmetry that the structure's symmetry forbids. Where it makes a site's atoms differ, the largest is given. An NQR line leaves out the hyperfine field of that order, which would split it.", "The remaining notes are on the crystal's structure and ground state.", "A partly filled 5f shell has several states in r²SCAN, and a calculation can end in one that is up to 0.1 eV per atom above the lowest, with another gap and another ranking of the magnetic orders.", "The ground state's moments on neptunium are the spins alone, without the orbital moments that spin–orbit coupling brings. The real moments on neptunium, and their order, may be quite different, or they may vanish.", "r²SCAN puts the filled 5f levels of neptunium too high and the empty ones too low, so the real gap may be much wider than r²SCAN's, as it was by 1.5 to 2 eV in our tests of three dioxides.", "With spin–orbit coupling a gap in r²SCAN+rVV10 is usually too narrow, so it needn't be nearer the real one than the gap without.", "r²SCAN+rVV10 can choose the wrong magnetic order, or give one to a crystal that really has none."], "caution": "The crystal's structure or ground state is in some doubt; see the notes after the results.", "structure": {"cell": {"a": 6.604, "b": 3.942, "c": 7.579, "beta": 107.23}, "sites": [["Np", "2a", 0, 0, 0], ["O", "2a", 0.3177, 0, 1], ["Br", "2a", 0.5598, 0, 0.7148], ["Br", "2a", 0.7537, 0, 0.285]], "relaxed_in": "r²SCAN+rVV10", "starting_structure": "a calculated one from the Alexandria database"}, "values": {"sites": {"Np": {"Vzz_1e21_V_per_m2": null}, "O": {"Vzz_1e21_V_per_m2": -3.13, "asymmetry": 0.24, "isotope": "17O", "quadrupole_coupling_size_MHz": 1.94, "highest_NQR_line_MHz": 0.575}, "Br1": {"Vzz_1e21_V_per_m2": 7.82, "asymmetry": 0.06, "Vzz_axis": "at 48° to its shortest bond (to Np)", "isotope": "79Br", "quadrupole_coupling_size_MHz": 58.4, "highest_NQR_line_MHz": 29.2}, "Br2": {"Vzz_1e21_V_per_m2": 7.7, "asymmetry": 0.07, "Vzz_axis": "at 48° to its shortest bond (to Np)", "isotope": "79Br", "quadrupole_coupling_size_MHz": 57.5, "highest_NQR_line_MHz": 28.8}}}, "ground_state": {"method": "r²SCAN+rVV10", "program": "dft", "energy_above_hull_meV_per_atom": 0, "magnetic_order": "antiferromagnetic"}, "notes_on_the_results": {"notes": ["In 10²¹ V/m², Vzz comes out as +61.4 (asymmetry 0.26) at Np. That isn't given as a value, since the f shell may be partly filled, and this calculation can't be relied on for which of its orbitals are filled.", "By Löwdin's projections, Br1's p orbital along the axis of Vzz holds 1.71 electrons, and the two across it 1.77 each on average; Br2's p orbital along the axis of Vzz holds 1.71 electrons, and the two across it 1.77 each on average. These counts move charge from anions to cations, so they compare only between sites with like neighbours, and to about 0.03 electron. In our tests an imbalance of under 0.2 electron followed the gradient poorly.", "The remaining notes are on the crystal's structure and ground state.", "Against the structure on which the magnetic orders were first compared, the lowest one's relaxation strains the crystal by up to 3.5% and shifts atoms by up to 0.09 Å."]}, "run_times": {"this_property": ["r²SCAN+rVV10 single point with electric field gradients (8 atoms, 200 k-points, spin-polarised): 18 s on 16 vCPUs (AMD EPYC).", "r²SCAN+rVV10 single point (8 atoms, 200 k-points, spin-polarised): 30 s on 16 vCPUs (Intel Xeon).", "Together these used 13 vCPU-minutes."]}}